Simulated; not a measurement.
{"formula": "Ag5BiTe6", "space_group": "C2/m", "property": "electric field gradients and quadrupole couplings", "method": {"name": "r²SCAN+rVV10", "program": "dft", "known_error": "In our tests on 74 crystals, 83 quadrupole couplings of various elements lay typically 10% from the measured ones, and within 25% four times in five, though small ones can be far off."}, "notes": ["The gradients are for atoms at rest. Vzz is the tensor's principal value of largest size. A coupling is the size of eQVzz/h, for the isotope's tabulated quadrupole moment Q (Stone, IAEA, INDC(NDS)-0833, 2021, and for Bi arXiv:2503.19488). A site's number counts its element's sites in the structure's order. The gradients are calculated with harder PAW data than usual, which can change the gradients at elements other than Bi by about a tenth.", "Spin–orbit coupling is left out, which can move the gradients at and beside Bi and Te. In our tests it moved some heavy elements' by next to nothing, and Bi's in Bi₂Se₃ by over half."], "caution": "Some of these results are doubtful; see the notes after them.", "values": {"sites": {"Ag1": {"Vzz_1e21_V_per_m2": -1.4, "asymmetry": 0.87}, "Ag2": {"Vzz_1e21_V_per_m2": -0.81, "asymmetry": 0.01}, "Ag3": {"Vzz_1e21_V_per_m2": 1.5, "asymmetry": 0.05}, "Bi": {"Vzz_1e21_V_per_m2": 3.42, "asymmetry": 1.0, "isotope": "209Bi", "quadrupole_coupling_size_MHz": 34.9, "highest_NQR_line_MHz": 5.31}, "Te1": {"Vzz_1e21_V_per_m2": -4.69, "asymmetry": 0.9}, "Te2": {"Vzz_1e21_V_per_m2": 5.98, "asymmetry": 0.23}}}, "structure": {"cell": {"a": 7.228, "b": 12.516, "c": 7.244, "beta": 109.66}, "sites": [["Ag", "2a", 0, 0, 0], ["Ag", "4g", 0, 0.3446, 0], ["Ag", "4h", 0, 0.1694, 0.5], ["Bi", "2d", 0, 0.5, 0.5], ["Te", "4i", 0.2301, 0, 0.7487], ["Te", "8j", 0.2551, 0.3254, 0.7634]], "relaxed_in": "r²SCAN+rVV10", "starting_structure": "a calculated one from the Alexandria database"}, "ground_state": {"method": "r²SCAN+rVV10", "program": "dft", "energy_above_hull_meV_per_atom": 47, "magnetic_order": "none"}, "notes_on_the_results": {"notes": ["At Bi, a coarser mesh of k-points changes the gradient by 23%.", "By Löwdin's projections, Bi's p orbital along the axis of Vzz holds 0.88 electrons, and the two across it 0.90 each on average. These counts move charge from anions to cations, so they compare only between sites with like neighbours, and to about 0.03 electron. In our tests an imbalance of under 0.2 electron followed the gradient poorly.", "At Ag1, Ag2, Ag3, Te1 and Te2, a coarser mesh of k-points may change the gradient by up to a quarter, or by 0.04 × 10²¹ V/m² where it is small.", "Where the asymmetry is near 1, Vzz's sign and axis say little."]}, "run_times": {"this_property": ["r²SCAN+rVV10 single point with electric field gradients, 2 runs (12 atoms, 800 eV cutoff): 51 s (288 k-points) and 89 s (600 k-points) on 16 vCPUs (Intel Xeon).", "r²SCAN+rVV10 single point (12 atoms, 288 k-points): 41 s on 16 vCPUs (Intel Xeon).", "Together these used 48 vCPU-minutes."]}}